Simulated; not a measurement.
{"formula": "Ag5TeSe4", "space_group": "P-1", "property": "orbital make-up of the electronic states", "method": {"name": "r²SCAN, with Löwdin's projections of the states", "program": "our DFT code", "known_error": "In our tests on 61 crystals, our DFT code and VASP agreed within 0.05 eV on a centre and 1 point on a share nine times in ten, but another choice of orbitals often changes a share by 10 to 60% of itself, and typically moves a centre by 0.1 eV, or by 0.3 for an early metal's d and 0.7 for a metal's p."}, "notes": ["Our DFT code projects the states on free atoms' orbitals, made orthogonal by Löwdin's method, and our own script averages over energy, so counts and shares are approximate.", "A shell's centre is the mean energy of the middle 80% of its filled states, over all its element's atoms, and its marks are the means around their 10% and 90% points. Its count includes its share of the bonds, so a formally empty shell has one too.", "Energies are from the Fermi level, and states are counted down to −12 eV, or −17 for Te 5s, Te 5p and Se 4p. A shell may have gaps between its marks, so its centre is a mean and needn't be a level. Weight in a distant band can pull a mark far out, and the centre too.", "Densities of states are of both spins, and are converged to about 5%, except beside narrow peaks and in dips. Those at the Fermi level are averaged over about 0.1 eV, so beside a steep edge they take in its tail.", "The rest of the states lies in shells that aren't named, such as most elements' outer s, or in no orbital, as between the atoms. Most metals' empty p shells aren't projected on, so their neighbours' counts and shares take in part of that weight.", "These states are calculated without spin–orbit coupling, which would split Se 4p and Te 5p."], "caution": "The crystal's structure or ground state is in some doubt; see the notes after the results.", "values": {"filled_shells": {"Ag 4d": {"electrons_per_atom": 9.8, "centre_eV": -4.17, "lower_mark_eV": -5.3, "upper_mark_eV": -2.8}, "Te 5s": {"electrons_per_atom": 2.0, "centre_eV": -11.47, "lower_mark_eV": -14.5, "upper_mark_eV": -4.6}, "Te 5p": {"electrons_per_atom": 3.5, "centre_eV": -4.01, "lower_mark_eV": null, "upper_mark_eV": -0.9}, "Se 4p": {"electrons_per_atom": 4.7, "centre_eV": -3.09, "lower_mark_eV": -5.7, "upper_mark_eV": -0.8}}, "states_at_the_fermi_level_per_eV_per_atom": 0.12, "mean_states_per_eV_per_atom_in_ranges_from_the_fermi_level": {"−1.5 to 0 eV": 0.51, "−0.3 to 0 eV": 0.15, "0 to 0.3 eV": 0.15, "0 to 1.5 eV": 0.25}, "shares_at_the_fermi_level_percent": {"Se 4p": 38, "Te 5p": 38, "Ag 4d": 7, "the rest": 17}, "states_at_the_fermi_level_per_eV_per_atom_of_its_element": {"Ag 4d": 0.016, "Te 5s": 0.005, "Te 5p": 0.45, "Se 4p": 0.11}}, "structure": {"cell": {"a": 4.468, "b": 6.684, "c": 8.197, "alpha": 76.31, "beta": 85.57, "gamma": 90.06}, "sites": [["Ag", "1a", 0, 0, 0], ["Ag", "2i", 0.1362, 0.7646, 0.393], ["Ag", "2i", 0.4158, 0.3757, 0.3776], ["Te", "1c", 0, 0.5, 0], ["Se", "2i", 0.0706, 0.8174, 0.6944], ["Se", "2i", 0.4131, 0.7332, 0.1171]], "relaxed_in": "r²SCAN", "starting_structure": "a calculated one from the Alexandria database"}, "ground_state": {"method": "r²SCAN", "program": "our DFT code", "energy_above_hull_meV_per_atom": 104, "magnetic_order": "none"}, "notes_on_the_results": {"notes": ["Part of Te 5p lies far down, among the s bands, which pull its lower mark down to −8.5 eV, so that isn't given as a value.", "Within 1.5 eV of the Fermi level the density of states, per eV and atom and averaged over about 0.1 eV, is highest (0.75) at −1.15 eV. Within 1.5 eV of the Fermi level it is lowest (0.067) at +0.65 eV.", "The remaining notes are on the crystal's structure and ground state.", "Started from a learned potential's guess instead, DFT relaxes the crystal into another form, with space group P-1 and 24.97 Å³ per atom, which is 18 meV per atom lower, and which the energy above the hull doesn't count."]}, "run_times": {"this_property": ["Our DFT code, r²SCAN single point with density of states (10 atoms, 240 k-points, 1,350-point k-mesh for the density of states): 76 s on 16 vCPUs (AMD EPYC)."]}}